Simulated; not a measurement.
{"formula": "MgNi4Bi", "space_group": "F-43m", "property": "optical response and colour of a metal", "method": {"name": "r²SCAN", "program": "dft", "known_error": "In our tests on 21 metals, its reflectance near 633 nm missed the measured one by 4 percentage points in the median, but by 19 to 28 in copper, TiN and AuAl₂, and in an earlier test by 38 in VN."}, "notes": ["The spectrum is that of independent particles, without local fields or spin–orbit coupling. The free electrons' damping isn't calculated, but taken as 0.1 eV. The transitions between bands are smeared by 0.1 eV, and their lifetimes, which would smooth peaks and dips, are left out.", "A reflectance is a flat surface's at normal incidence, and the colour is that of its mirror reflection in daylight. They and ε are means over polarisations. The film is free-standing and has that mean ε, and the sunlight is AM1.5G. The sphere is far smaller than the wavelength, and a value for a range is a mean over photon energy.", "The lowest plasmon is taken as the first energy at which ε₁ rises through zero with an ε₂ under 2, or under 5 if that zero is sharp. The strongest peak of energy loss can lie far higher. Over 8 eV ε₁ often grazes zero, so the plasmon can be many eV wide, and another zero could have counted. Its energy hasn't been tested against measurement."], "structure": {"cell": {"a": 6.918}, "sites": [["Mg", "4a", 0, 0, 0], ["Ni", "16e", 0.6257, 0.6257, 0.6257], ["Bi", "4c", 0.25, 0.25, 0.25]], "relaxed_in": "r²SCAN", "starting_structure": "a calculated one from the Alexandria database"}, "values": {"unscreened_plasma_energy_of_free_electrons_eV": 3.02, "lowest_plasmon_eV": 15.55, "interband_onset_eV": null, "reflectance_percent": {"450 nm": 53, "550 nm": 58, "633 nm": 64, "650 nm": 65}, "permittivity_at_633_nm": {"ε1": -9.2, "ε2": 20}, "interband_ε2": {"0.5 eV": 127, "0.75 eV": 56, "1 eV": 50, "1.25 eV": 55, "1.5 eV": 36, "2 eV": 20, "3 eV": 13, "5 eV": 9.3}, "plasmonic_quality_−ε1/ε2_at_633_nm": 0.45, "colour_CIELAB": {"L*": 81, "a*": 2, "b*": 6, "C*": 6}, "sunlight_absorbed_by_an_opaque_piece_percent": 35, "daylight_through_a_10_nm_film_percent": 24, "absorption_of_a_small_sphere_in_water_um2_per_um3": {"400 to 700 nm": 17, "700 to 1350 nm": 3.4}, "mean_interband_ε2_from_800_to_2500_nm": 60}, "ground_state": {"method": "r²SCAN", "program": "dft", "energy_above_hull_meV_per_atom": 144, "magnetic_order": "none"}, "notes_on_the_results": {"notes": ["The mean ε₁ first rises through zero at 0.38 eV, but with an ε₂ of 142 that is too damped to count as a plasmon. The lowest zero that is sharp, or has little loss, is the plasmon at 15.55 eV.", "The mean ε₂ of the transitions between bands is already over 1 at 0.3 eV, the lowest energy that is looked at, so no onset is given. A clear window, in which it stays under 1 just above the plasmon, is looked for only where the plasmon lies under 5 eV.", "Between 0.5 and 5 eV, a small sphere of it in water absorbs with its most prominent peak at 4.00 eV, where its cross-section for each volume is 40 μm² per μm³ and ε is −1.2 + 10i. By 5 eV that cross-section has risen further, to 56. The sphere's plasmon needs ε₁ near −3.5 and a small ε₂."]}, "run_times": {"this_property": ["r²SCAN single point with independent-particle optics (6 atoms, 9×9×9 k-mesh, 96 bands, k·p interpolation between the k-points): 41 s on 4 vCPUs (Intel Xeon)."]}}